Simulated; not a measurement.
{"formula": "Ag2CuSnSe4", "space_group": "I-4", "property": "surface energy and work function", "of": {"face": "(0 0 1)", "terminations": ["half a plane of AgCu, with 2 Se at 1.33 Å beneath it as cut", "half a plane of AgCu, with 2 Se at 1.34 Å beneath it as cut"]}, "method": {"name": "r²SCAN+rVV10 on a slab", "program": "dft", "known_error": "In our r²SCAN tests, work functions were 0.2 eV too low on average and up to 0.7 (37 faces of 16 crystals), and five elements' mean surface energies within 21% of measurement; compounds' are untested."}, "notes": ["The surface stress is rough: in our test on one face of a metal, it went from 0.8 to 1.9 N/m with the mesh and the thickness.", "The cut leaves half of one plane on each side, and a face that ends in a whole plane can have very different values.", "The cut breaks 5.7 Ag–Se (2.61 Å) and 5.7 Cu–Se (2.37 Å) bonds per nm², for the two new faces together.", "The slab's two sides differ, so its energy and stress are their means, and any pair of numbers is in the order of the terminations.", "The slab is bare and stoichiometric. A learned potential (PET-OMat) chose its cut and starting positions, from which r²SCAN+rVV10 relaxed it, with its middle held. A reconstruction may have been missed, and no other thickness was tried.", "The values leave out spin–orbit coupling."], "caution": "Some of these results are doubtful; see the notes after them.", "structure": {"cell": {"a": 5.938, "c": 11.357}, "sites": [["Ag", "2a", 0, 0, 0], ["Ag", "2c", 0, 0.5, 0.25], ["Cu", "2b", 0, 0, 0.5], ["Sn", "2d", 0, 0.5, 0.75], ["Se", "8g", 0.2306, 0.2366, 0.6176]], "relaxed_in": "r²SCAN+rVV10", "starting_structure": "a calculated one from the Alexandria database", "slab": {"atoms": 48, "thickness_A": 17.0, "surface_cell": {"a": 8.4, "b": 8.4, "gamma": 90.0}}}, "values": {"mean_surface_energy_J_per_m2": 0.59, "work_function_eV": [4.36, 5.83], "mean_tensile_surface_stress_averaged_over_directions_N_per_m": 0.0, "outer_atoms_move_out_from_slab_middle_A": [{"Ag": -0.11, "Cu": -0.95}, {"Ag": -1.25, "Cu": -1.44}]}, "ground_state": {"method": "r²SCAN+rVV10", "program": "dft", "energy_above_hull_meV_per_atom": 27, "magnetic_order": "none"}, "notes_on_the_results": {"notes": ["Relaxing forms new Se–Se bonds of 2.40 Å.", "It moves Cu atoms by up to 1.4 Å, so the values are of a face that has rearranged, and may no longer end as it was cut.", "Another cut of this face gives 0.54 J/m², as the mean of its two sides.", "Another cut of this face gives 0.64 J/m², as the mean of its two sides."]}, "run_times": {"this_property": ["The learned potential PET-OMat, first guess at the structure, which DFT may not use (8 atoms): 25 s on 4 vCPUs (AMD EPYC).", "The learned potential PET-OMat, screening and relaxations of candidate slabs, 3 runs (at most 112 atoms): from 72 s (1 face) to 6.3 min (14 faces) on 16 vCPUs, summing to 9.9 min.", "r²SCAN+rVV10 relaxation in a fixed cell, 7 runs (cell with vacuum): from 65 s (24 atoms, 36 k-points, 6 steps) to 10 min (48 atoms, 25 k-points, 7 steps) on 16 vCPUs, summing to 30 min.", "r²SCAN+rVV10 single point, 12 runs: from 48 s (8 atoms, 1,024 k-points) to 7.4 min (48 atoms, 50 k-points, cell with vacuum) on 16 vCPUs, summing to 25 min.", "Together these used 17 vCPU-hours.", "These runs were for 7 cuts of its faces together."]}}